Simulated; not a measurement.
{"formula": "AgCuIn2S4", "space_group": "I-42m", "property": "point defect", "of": {"defect": "interstitial H"}, "method": {"name": "HSE06 supercell at one k-point, with the atoms held where r²SCAN left them after a search in PBEsol, and corrected for its size", "program": "VASP 6.6.1, with our DFT code for the band gap and the permittivities, and pydefect 0.10.1 for the correction", "known_error": "Hydrogen's levels were 0.09 eV from measured ones on average in eight semiconductors."}, "notes": ["Only its likeliest places were calculated, so a lower one may have been missed. Only the nearest neighbours are listed, so longer bonds may be left out.", "A shallow level's depth isn't the hybrid's own, since the model takes its mass and permittivity from the study in r²SCAN.", "The remaining notes are on the crystal's structure and ground state.", "r²SCAN puts Cu's and Ag's filled d levels too high, so such a compound's gap is typically 0.6 to 1.1 eV too narrow, and can close."], "caution": "Some of these results are doubtful; see the notes after them.", "structure": {"cell": {"a": 5.681, "c": 11.296}, "sites": [["Ag", "2a", 0, 0, 0], ["Cu", "2b", 0, 0, 0.5], ["In", "4d", 0, 0.5, 0.25], ["S", "8i", 0.2316, 0.2316, 0.3803]], "relaxed_in": "r²SCAN", "starting_structure": "a calculated one from the Alexandria database"}, "values": {"host_band_gap_eV": 1.08, "stable_charges": [1, 0], "transition_levels": [{"charges": "+1/0", "above_valence_band_eV": 1.07, "below_conduction_band_eV": 0.01, "kind": "shallow donor"}]}, "ground_state": {"method": "r²SCAN", "program": "our DFT code", "energy_above_hull_meV_per_atom": 6, "magnetic_order": "none"}, "notes_on_the_results": {"notes": ["Charges from +1 to −1 were calculated, in a supercell of 48 atoms whose images lie 10.6 Å apart. There, at one mean-value k-point, away from Γ, VASP relaxed eleven defect structures with PBEsol, and then, with r²SCAN, the best at each charge that the defect held. A relaxation stops, often at its first step in the second functional, once it is predicted to gain under 4 meV more in the first or 8 meV in the second, and that gain is counted. One that runs out of steps may have up to 50 meV left. The size correction (after Kumagai and Oba) uses a static permittivity of 9.9 to 11.2 by axis, from our DFT code's perturbation theory with r²SCAN. That functional gives this crystal a direct gap of only 0.31 eV, so the permittivity is a rough one, from a coarse k-mesh that avoids the points of high symmetry.", "VASP then ran HSE06 on three of the defect's structures and on the perfect cell, with the atoms held. Those are the states that were stable in r²SCAN or might become so, and the hybrid hasn't tested any other charge. The valence-band top is the perfect cell's highest level, moved by r²SCAN's step from its k-point to the true top, and the gap of 1.1 eV is HSE06's by our DFT code.", "As the Fermi level rises through the gap, the defect's charge goes from +1 to 0. (+1/0) is shallow: no deeper state of its electron was found, and a hydrogen-like model with a calculated band mass of 0.12 free-electron masses binds it by roughly 0.014 eV. No negative state was found to be stable in the gap (though the crossing (+1/−1) lies only 0.24 eV inside the conduction band).", "Counting from the valence-band top, the study from r²SCAN's energies, in the same gap, has (+1/0) shallow, about 0.014 eV from the conduction-band bottom by a hydrogen-like model.", "At a charge of +1, it has 1 S at 1.35 Å.", "In HSE06 some of the charge is in a band at a charge of 0, so that state is left out.", "These further numbers aren't settled. A state at a charge of 0 isn't counted, since some of the charge is in a band. If it is counted, then by HSE06's own states, at +1, 0 and −1, (+1/0) lies 0.74 eV inside the conduction band. The energy of so spread an electron depends on the cell. At its one k-point, the perfect crystal's lowest empty level lies 1.00 eV above the conduction-band bottom, and the electron gains up to 0.12 eV by exchange with itself."]}, "run_times": {"this_property": ["Our DFT code, r²SCAN single point (8 atoms, 75 k-points): 7 s on 4 vCPUs (AMD EPYC).", "Our DFT code, HSE06 single point (8 atoms, 75 k-points): 29 s on 16 vCPUs (AMD EPYC).", "Our DFT code, r²SCAN single point with band energies (8 atoms, 5×5×5 k-mesh, bands at 4 k-points): 8 s on 4 vCPUs (AMD EPYC).", "Our DFT code, r²SCAN DFPT permittivity and Born charges with their ground state (8 atoms, 75 k-points): 9.4 min on 4 vCPUs (AMD EPYC).", "Our DFT code, r²SCAN DFPT Γ-point phonons with their ground state (8 atoms, 75 k-points): 7.6 min on 16 vCPUs (AMD EPYC).", "pydefect, finite-size charge corrections, 14 runs: 2 to 4 s each on 4 vCPUs, summing to 37 s.", "Its runs, timed or not, include those on the perfect crystal, and the semilocal search for the defect's structures."]}}